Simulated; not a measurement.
{"formula": "Cd2Sb2O7", "space_group": "Imma", "property": "dielectric response", "method": {"name": "r²SCAN perturbation theory, at 0 K", "program": "dft", "known_error": "In our tests against measurements, in r²SCAN, electronic permittivities of main-group and closed-shell compounds were typically 4% too high (65 crystals), and static ones under 20 were 4% off (85, mostly measured at room temperature)."}, "notes": ["The indices and the reflectance, at normal incidence, hold well below the gap and above the vibrations, and the polarisability is by Clausius and Mossotti's relation. A single permittivity is a mean over directions, and the single index and the reflectance follow from the mean electronic permittivity. The principal indices are listed lowest first, and the birefringence is their spread.", "Tensors have x along a and y in the plane of a and b, and a Born tensor is that of the atom at its site's listed position, with a row for each direction of the field. An element's sites are numbered in the structure's order.", "The listed frequencies are harmonic, at Γ and transverse, with each degenerate set given once. Stability away from Γ wasn't calculated.", "The values leave out spin–orbit coupling.", "The remaining notes are on the crystal's structure and ground state.", "A real form can lie above another if it is made at high pressure or temperature. DFT can also misrank two forms, as r²SCAN puts rutile above anatase, and hcp Co above bcc.", "The gap of an oxide of Zn, Cd, In or tetravalent Sn in r²SCAN is often half the real one."], "caution": "Some of these results are doubtful; see the notes after them.", "structure": {"cell": {"a": 7.244, "b": 10.228, "c": 7.388}, "sites": [["Cd", "4a", 0, 0, 0], ["Cd", "4c", 0.25, 0.25, 0.25], ["Sb", "4b", 0, 0, 0.5], ["Sb", "4d", 0.25, 0.25, 0.75], ["O", "4e", 0, 0.25, 0.8468], ["O", "8h", 0, 0.0968, 0.2633], ["O", "16j", 0.2065, 0.1177, 0.5634]], "relaxed_in": "r²SCAN", "starting_structure": "a calculated one from the Materials Project"}, "values": {"static_permittivity": 17.8, "electronic_permittivity": 4.22, "ionic_permittivity": 13.6, "refractive_index": 2.05, "principal_refractive_indices": [2.037, 2.06, 2.069], "birefringence": 0.032, "reflectance_below_the_gap": 0.119, "electronic_polarisability_Å3_per_formula_unit": 16.9, "static_permittivity_tensor": [[13.8, 0, 0], [0, 20.6, 0], [0, 0, 19.1]], "electronic_permittivity_tensor": [[4.28, 0, 0], [0, 4.24, 0], [0, 0, 4.15]], "born_charges_e": [{"site": "Cd1", "mean": 2.52, "tensor": [[2.7, 0, 0], [0, 2.28, 0.09], [0, 0.06, 2.58]]}, {"site": "Cd2", "mean": 2.58, "tensor": [[2.61, 0, -0.28], [0, 2.72, 0], [-0.36, 0, 2.43]]}, {"site": "Sb1", "mean": 4.81, "tensor": [[4.83, 0, 0], [0, 4.98, -0.29], [0, 0.07, 4.63]]}, {"site": "Sb2", "mean": 5.04, "tensor": [[5.1, 0, 0.36], [0, 5.12, 0], [0.24, 0, 4.91]]}, {"site": "O1", "mean": -2.19, "tensor": [[-3.19, 0, 0], [0, -1.76, 0], [0, 0, -1.63]]}, {"site": "O2", "mean": -2.02, "tensor": [[-1.72, 0, 0], [0, -2.0, 0.26], [0, 0.25, -2.33]]}, {"site": "O3", "mean": -2.18, "tensor": [[-2.15, -0.48, -0.28], [-0.49, -2.33, -0.55], [-0.26, -0.56, -2.06]]}], "infrared_active_frequencies_cm-1": [51, 52, 67, 90, 90, 90, 114, 114, 116, 146, 158, 179, 179, 208, 214, 225, 263, 275, 285, 328, 342, 343, 402, 412, 417, 447, 452, 470, 566, 591, 721, 745, 753, 834], "permittivity_that_each_adds": [1.5, 0.07, 1.95, 1.32, 0.07, 0.71, 0.73, 0.1, 0.07, 0.04, 0.0, 0.83, 0.51, 0.02, 0.52, 0.82, 0.0, 1.05, 0.26, 1.01, 0.01, 0.21, 0.09, 0.01, 0.0, 0.07, 0.51, 0.4, 0.0, 0.16, 0.25, 0.09, 0.2, 0.0], "other_optical_frequencies_cm-1": [76, 86, 99, 151, 152, 192, 218, 261, 283, 289, 295, 322, 332, 336, 337, 367, 439, 455, 455, 461, 463, 551, 578, 646, 650, 777, 796, 844, 872], "highest_polar_longitudinal_frequency_cm-1": 838}, "ground_state": {"method": "r²SCAN", "program": "dft", "energy_above_hull_meV_per_atom": 12, "magnetic_order": "none"}, "notes_on_the_results": {"notes": ["The k-mesh may be coarse for the vibrations. It wasn't refined further, since a small error in their forces would change the static permittivity by under 4%.", "Of the 13.6 that the ions add to the mean permittivity, 1.95 comes from the vibration at 67 cm⁻¹ (kinetic energy 80% Cd and 11% Sb), 1.50 from that at 51 cm⁻¹ (92% Cd) and 1.32 from that at 90 cm⁻¹ (84% Cd). The polar vibrations' mean frequency, weighted by what each adds and taken over inverse squares, is 96 cm⁻¹.", "The lowest optical vibration's kinetic energy is 92% Cd, and the highest one's 100% O.", "The structure's symmetry forbids piezoelectricity.", "The remaining notes are on the crystal's structure and ground state.", "The crystal lies 12 meV per atom above another structure of this formula, one from the Materials Project in space group Fd-3m."]}, "run_times": {"this_property": ["r²SCAN DFPT Γ-point phonons, permittivity and Born charges with their ground state (22 atoms, 72 k-points, further k-points of its own for the field's response): 3.7 min on 16 vCPUs (Intel Xeon)."]}}